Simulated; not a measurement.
{"formula": "CoAs3", "space_group": "Im-3", "property": "relaxed structure and ground state", "method": {"name": "LDA", "program": "dft", "in_general": "The crystal is relaxed with density functional theory in a plane-wave PAW code, using LDA, the local density approximation, with spin. DFT starts from a learned potential's guess (PET-MAD or PET-OMat) where that lies near the starting structure, and from the starting structure too where the guess goes far. A few collinear magnetic orders are tried wherever a moment survives, and the relaxation keeps the starting symmetry unless such an order lowers it. All this is at 0 K, for perfectly ordered crystals, without zero-point energy, spin–orbit coupling, a Hubbard U or long-range dispersion forces.", "caveats": ["Its PAW files were made for PBE, and in tests two programs' LDA formation energies typically differed by 0.01 eV per atom, and by 0.02 in oxides."]}, "values": {"volume_Å3_per_atom": 16.54, "density_g_per_cm3": 7.12, "formation_energy_eV_per_atom": -0.384, "band_gap_eV": 0.0, "magnetic_order": "none"}, "structure": {"cell": {"a": 8.089}, "sites": [["Co", "8c", 0.25, 0.25, 0.25], ["As", "24g", 0, 0.1525, 0.3405]], "relaxed_in": "LDA", "starting_structure": "a measured one from the Crystallography Open Database", "before_relaxation": {"space_group": "Im-3", "cell": {"a": 8.195}, "sites": [["Co", "8c", 0.25, 0.25, 0.25], ["As", "24g", 0, 0.1503, 0.3431]]}}, "measured": ["Measured at an unlisted temperature: a = 8.195 Å (Mandel and Donohue, Acta Crystallographica B 27, 2288, 1971; COD 2106188). The relaxed volume is 3.8% smaller. In the measured cell, the relaxed fractional coordinates put every atom within 0.03 Å of its measured place."], "notes_on_the_results": {"notes": ["Relaxed CoAs₃: space group Im-3, 16 atoms in the primitive cell, 16.54 Å³ per atom, 7.12 g/cm³", "Neighbours: Co has 6 As at 2.29 Å [CoAs₆ octahedron, angles 85 to 95°]. As has 2 Co at 2.29 Å and 2 As at 2.47 and 2.58 Å.", "Formation energy: −0.384 eV per atom, from ferromagnetic hcp Co (space group P6_3/mmc) and grey As (space group R-3m).", "Magnetism: no moments. No lower state came from starting with parallel spins.", "Band gap (LDA): none, or under 0.05 eV, as the valence and conduction bands touch or nearly do. They are at most 0.01 eV apart, and the search goes no further. The density of states at the Fermi level, averaged over about 0.1 eV, is under 0.02 per eV per atom."]}, "run_times": {"this_calculation": ["LDA single point, 5 runs (16 atoms): from 7 s (5×5×5 k-mesh, light settings) to 23 s (5×5×5 k-mesh, spin-polarised, light settings) on 4 vCPUs, summing to 61 s.", "LDA relaxation (16 atoms, 6×6×6 k-mesh, 5 steps): 14 s on 16 vCPUs (AMD EPYC).", "LDA single point with band energies, 2 runs (16 atoms, 6×6×6 k-mesh): 7 s (bands at 2 k-points) and 20 s (bands at 57 k-points) on 4 vCPUs (AMD EPYC).", "LDA single point with band energies (16 atoms, 6×6×6 k-mesh, bands at 165 k-points): 17 s on 16 vCPUs (AMD EPYC).", "Together these used 14 vCPU-minutes."]}}